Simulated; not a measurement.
{"formula": "Zr2V3Ge4", "space_group": "Pnma", "property": "relaxed structure and formation energy", "method": {"name": "r²SCAN", "program": "dft", "known_error": "On magnetic metals in our tests, it missed measured formation enthalpies by 0.08 eV per atom and volumes by 2% on average. Its competing phases and elements may have used one too. Put on one zero, their energies agreed within 0.13 meV per atom in nine of ten, but about one magnetic run in fifty ended in another state."}, "notes": ["A learned potential took the relaxation's first steps, and DFT finished it. No distortion of lower symmetry was looked for, except any that an order of spins or orbitals brings, so the crystal may be unstable against one.", "The hull is built from a list of measured and predicted phases of these elements, in the same method. Most of those were relaxed by a learned potential and then loosely by DFT, which in a few left the potential's cell as it was.", "In our tests the cohesive energies of 22 transition metals missed by 0.4 eV per atom on average, and a compound carries its elements' errors in proportion.", "The states at the Fermi level are averaged over about 0.1 eV.", "A label such as V1 counts that element's sites, in the structure's order.", "The formation energy is relative to ω-Zr (lower in r²SCAN than its usual form), bcc V and diamond Ge.", "Our list of phases has no other structure of this formula, so none was compared.", "r²SCAN can give a metal moments that are too large, or that the real one lacks, and can choose the wrong order."], "caution": "Some of these results are doubtful; see the notes after them.", "structure": {"cell": {"a": 6.646, "b": 12.759, "c": 6.758}, "sites": [["Zr", "8d", 0.0101, 0.0937, 0.1728], ["V", "4c", 0.1653, 0.25, 0.5096], ["V", "8d", 0.1595, 0.6252, 0.3356], ["Ge", "4c", 0.036, 0.25, 0.8733], ["Ge", "4c", 0.3088, 0.25, 0.1404], ["Ge", "8d", 0.1778, 0.0422, 0.5451]], "relaxed_in": "r²SCAN", "before_relaxation": {"source": "a calculated one from the Materials Project", "space_group": "Pnma", "cell": {"a": 6.648, "b": 12.758, "c": 6.764}, "sites": [["Zr", "8d", 0.0098, 0.0937, 0.173], ["V", "4c", 0.1644, 0.25, 0.5096], ["V", "8d", 0.16, 0.6251, 0.3359], ["Ge", "4c", 0.035, 0.25, 0.8735], ["Ge", "4c", 0.3079, 0.25, 0.1405], ["Ge", "8d", 0.1777, 0.0422, 0.5452]]}}, "values": {"formation_energy_eV_per_atom": -0.672, "energy_above_hull_meV_per_atom": 0, "cohesive_energy_eV_per_atom": 5.22, "band_gap_eV": 0.0, "states_at_fermi_level_per_eV_per_atom": 0.4, "unenhanced_sommerfeld_coefficient_mJ_per_K2_per_mol_of_atoms": 0.95, "density_g_per_cm3": 7.25, "volume_Å3_per_atom": 15.92, "magnetic_order": "ferrimagnetic", "kind_of_order_is_decided_in_this_method": false, "net_moment_μB_per_formula_unit": 0.83, "dimensions_of_bonding": 3, "is_polar": false, "nearest_neighbours_Å": {"V–Ge": 2.48, "Ge–Ge": 2.56, "Zr–Ge": 2.71}, "neighbours": {"Zr": "7 Ge at 2.71 to 2.86 Å, 4 V at 3.16 to 3.28 Å and 3 Zr (1 at 3.35 and 2 at 3.48 Å)", "V1": "6 Ge at 2.58 to 2.67 Å, 4 V (2 at 2.88 and 2 at 2.96 Å) and 4 Zr (2 at 3.20 and 2 at 3.28 Å)", "V2": "6 Ge at 2.48 to 2.61 Å, 3 V (1 at 2.88, 1 at 2.96 and 1 at 3.19 Å) and 2 Zr at 3.16 and 3.19 Å", "Ge1": "6 V (2 at 2.49, 3 at 2.59 and 1 at 2.60 Å), 1 Ge at 2.56 Å and 2 Zr at 2.85 Å", "Ge2": "1 Ge at 2.56 Å, 4 V (1 at 2.58, 2 at 2.61 and 1 at 2.67 Å) and 4 Zr (2 at 2.71 and 2 at 2.82 Å)", "Ge3": "4 V at 2.48 to 2.66 Å, 1 Ge at 2.67 Å and 4 Zr at 2.73 to 2.86 Å"}, "lowest_mixture_of_other_formulas": [{"formula": "ZrV6Ge6", "space_group": "P6/mmm", "share_of_atoms": 0.578, "formation_energy_eV_per_atom": -0.482, "structure_is_by_analogy": true}, {"formula": "ZrGe", "space_group": "Pnma", "share_of_atoms": 0.222, "formation_energy_eV_per_atom": -0.875, "structure_is_from": "the Materials Project"}, {"formula": "ZrVGe", "space_group": "I4/mmm", "share_of_atoms": 0.2, "formation_energy_eV_per_atom": -0.755, "structure_is_from": "the Materials Project"}], "energy_above_that_mixture_meV_per_atom": -48}, "notes_on_the_results": {"notes": ["The relaxed crystal is itself among the listed phases, one from the Materials Project, and the Materials Project or the COD lists a sample in its space group.", "The magnetic order is undecided, since the lowest states are too close to rank with confidence."]}, "run_times": {"relaxation_and_ground_state": ["The learned potential PET-OMat, first guess at the structure, which DFT may not use (36 atoms): 7 s on 4 vCPUs (AMD EPYC).", "r²SCAN single point, 53 runs (36 atoms, spin-polarised): from 86 s (18 k-points) to 29 min (64 k-points, light settings) on 16 vCPUs, summing to 8.0 h.", "r²SCAN single point, 5 runs (36 atoms, 64 k-points, spin-polarised, light settings): 12 to 28 min each on 32 vCPUs (Intel Xeon), summing to 86 min.", "r²SCAN relaxation, 2 runs (36 atoms, spin-polarised, 5 steps): 1.8 min (64 k-points) and 5.2 min (180 k-points) on 16 vCPUs (AMD EPYC).", "r²SCAN single point, 8 runs: from 17 s (36 atoms, 64 k-points, light settings) to 5.1 min (36 atoms, 180 k-points, spin-polarised) on 16 vCPUs (AMD EPYC), summing to 13 min.", "r²SCAN single point with band energies (36 atoms, 180 k-points, bands at 107 k-points, spin-polarised): 3.8 min on 16 vCPUs (AMD EPYC).", "Together these used 180 vCPU-hours."]}}